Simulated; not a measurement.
{"formula": "Sr2La4Sb3N2", "space_group": "I4/mmm", "property": "relaxed structure and formation energy", "method": {"name": "r²SCAN+rVV10", "program": "dft"}, "notes": ["A learned potential took the relaxation's first steps, and DFT finished it. No distortion of lower symmetry was looked for, except any that an order of spins or orbitals brings, so the crystal may be unstable against one.", "The values with spin–orbit coupling rest on a further run, with no atom moved. All the others leave it out.", "The hull is built from a list of measured and predicted phases of these elements, in the same method. Most of those were relaxed by a learned potential and then loosely by DFT, which in a few left the potential's cell as it was.", "The states at the Fermi level are averaged over about 0.1 eV.", "A label such as Sb1 counts that element's sites, in the structure's order.", "Our list of phases has no other structure of this formula, so none was compared."], "values": {"formation_energy_eV_per_atom": -1.415, "energy_above_hull_meV_per_atom": 53, "cohesive_energy_eV_per_atom": 4.94, "band_gap_eV": 0.0, "states_at_fermi_level_per_eV_per_atom": 0.26, "unenhanced_sommerfeld_coefficient_mJ_per_K2_per_mol_of_atoms": 0.62, "density_g_per_cm3": 5.75, "volume_Å3_per_atom": 29.54, "magnetic_order": "none", "formation_energy_with_spin_orbit_eV_per_atom": -1.417, "band_gap_with_spin_orbit_eV": 0.0, "states_at_fermi_level_with_spin_orbit_per_eV_per_atom": 0.26, "dimensions_of_bonding": 3, "is_polar": false, "nearest_neighbours_Å": {"La–N": 2.51, "Sr–N": 2.58, "La–Sb": 3.35, "Sr–Sb": 3.4}, "neighbours": {"Sr": "1 N at 2.58 Å, 5 Sb (1 at 3.40 and 4 at 3.55 Å) and 4 La at 3.86 Å", "La": "2 N at 2.51 Å (163° apart), 4 Sb (2 at 3.35 and 2 at 3.43 Å), 4 La at 3.50 Å and 2 Sr at 3.86 Å", "Sb1": "8 La at 3.35 Å [distorted cube]", "Sb2": "5 Sr (1 at 3.40 and 4 at 3.55 Å) and 4 La at 3.43 Å", "N": "4 La at 2.51 Å and 1 Sr at 2.58 Å [NLa₄Sr square pyramid]"}, "lowest_mixture_of_other_formulas": [{"formula": "La2SbN", "space_group": "P4/nmm", "share_of_atoms": 0.618, "formation_energy_eV_per_atom": -1.608, "structure_is_by_analogy": true}, {"formula": "Sr5Sb3", "space_group": "P6_3/mcm", "share_of_atoms": 0.291, "formation_energy_eV_per_atom": -1.224, "structure_is_from": "the Materials Project"}, {"formula": "La4N3", "space_group": "R-3m", "share_of_atoms": 0.064, "formation_energy_eV_per_atom": -1.388, "structure_is_from": "OQMD"}, {"formula": "La2Sb", "space_group": "I4/mmm", "share_of_atoms": 0.027, "formation_energy_eV_per_atom": -1.091, "structure_is_from": "the Materials Project"}], "energy_above_that_mixture_meV_per_atom": 53}, "structure": {"cell": {"a": 4.957, "c": 26.45}, "sites": [["Sr", "4e", 0, 0, 0.3033], ["La", "8g", 0, 0.5, 0.085], ["Sb", "2a", 0, 0, 0], ["Sb", "4e", 0, 0, 0.1748], ["N", "4e", 0, 0, 0.4007]], "relaxed_in": "r²SCAN+rVV10", "before_relaxation": {"source": "a calculated one from the Alexandria database", "space_group": "I4/mmm", "cell": {"a": 4.983, "c": 26.616}, "sites": [["Sr", "4e", 0, 0, 0.3036], ["La", "8g", 0, 0.5, 0.085], ["Sb", "2a", 0, 0, 0], ["Sb", "4e", 0, 0, 0.1745], ["N", "4e", 0, 0, 0.401]]}}, "notes_on_the_results": {"notes": ["The formation energy is relative to fcc Sr (ferromagnetic in r²SCAN+rVV10, unlike the real metal; the moments lower that metal by about 8 meV per Sr atom), double hcp La, rhombohedral Sb and N₂ molecules.", "No lower state came from starting with parallel spins."], "on_the_method": {"known_error": "On compounds with a large volume per atom in our tests, it missed measured formation enthalpies by 0.06 eV per atom and volumes by 1.7% on average. Its competing phases and elements may have used any of our builds. Put on one zero, their energies agreed within 0.13 meV per atom in nine of ten, but about one magnetic run in fifty ended in another state."}}, "run_times": {"relaxation_and_ground_state": ["The learned potential PET-MAD, first guess at the structure, which DFT may not use (11 atoms): 13 s on 4 vCPUs (AMD EPYC).", "r²SCAN+rVV10 single point, 5 runs (11 atoms): from 11 s (100 k-points, light settings) to 29 s (49 k-points, spin-polarised) on 4 vCPUs (AMD EPYC), summing to 1.8 min.", "r²SCAN+rVV10 relaxation (11 atoms, 128 k-points, 7 steps): 14 s on 16 vCPUs (AMD EPYC).", "r²SCAN+rVV10 single point with band energies (11 atoms, 128 k-points, bands at 91 k-points): 14 s on 16 vCPUs (AMD EPYC).", "r²SCAN+rVV10 single point with density of states (11 atoms, 64 k-points, 512-point k-mesh for the density of states): 12 s on 16 vCPUs (AMD EPYC).", "r²SCAN+rVV10+SOC single point with density of states (11 atoms, 64 k-points, 512-point k-mesh for the density of states): 26 s on 16 vCPUs (AMD EPYC).", "Together these used 26 vCPU-minutes."]}}